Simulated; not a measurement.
{"material": "amorphous SiO₂/largely crystalline HfO₂ with an oxide layer of 75% Y and 25% Lu", "family": "dipole layers between amorphous silica and largely crystalline hafnia", "design": {"dopant": "Y", "codopant": "Lu", "share": 25}, "added_cations_1e14_per_cm2": {"Lu": 1.81, "Y": 5.44}, "method": "Learned potentials made this structure. NEP89 quenched the two films, and PET-MAD relaxed them, and then, with every mass set to 25 u, melted the middle of the stack at 5000 K, held it at 3200 K for 4.5 ps, cooled it to 1400 K in 9 ps and then to 100 K, and relaxed it. r²SCAN at 500 eV (PAW, Γ point, dipole correction) then relaxed it for up to 12 steps, towards 0.12 eV/Å. Atoms tagged 0 stayed where the potentials put them, and those tagged 2 moved as one body. The undoped stacks' and crystalline oxides' values were calculated beforehand in the DFT code, with the same PAW files. A threshold shift is the vacuum step of a blank, which is the same stack with a layer of HfO₂, less this stack's.", "check_against_measurements": "This method missed its check: for six elements, differences between mean shifts were 0.32 V off, where 0.25 was allowed and predicting no change gives 0.44. That supports a large change's direction, and not its size. The other quantities are unchecked. No measured shift was compared for Lu. Measured with Y alone, in other stacks: −0.14 V for 0.1 nm of its oxide, and −0.22 V for 0.7 nm (Zheng et al., IEEE Transactions on Electron Devices, 2022).", "limits": "There is no silicon channel, gate metal or fixed charge, and the layer was put at the interface by hand. The potentials have no explicit long-range electrostatics. PET-MAD's energies favour large dipoles more than r²SCAN's do, so it probably exaggerates differences between layers. The slab's free faces can set its gap. The melt's height is fixed by an assumed volume for each oxide, which the added thickness mostly repeats.", "note": "This is one small glass. Its step scatters from glass to glass by 0.6 to 1.2 V, depending on the layer, so only the mean of many is a prediction. A state's shares are as the DFT code divides it among the atoms, and another division would give other shares.", "zero_of_the_shifts": "The blank only adds HfO₂ to HfO₂, which should shift nothing, yet its vacuum step lies 0.26 ± 0.05 V from that of the stack with no layer, for an unknown cause. So the zero of these shifts is unsure by about that much, and those from the blank were mostly more negative than the measured ones.", "threshold_shift_of_all_cells_V": {"mean": -0.288, "standard_error": 0.077, "cells": 128, "mean_from_the_stack_with_no_layer": -0.024}, "r2SCAN": {"vacuum_step_hafnia_less_silica_eV": -0.552, "slab_gap_eV": 4.178, "highest_filled_state_shares": {"O": 0.9, "Si": 0.01, "Hf": 0.01, "Y": 0.05, "Lu": 0.03}, "lowest_empty_state_shares": {"O": 0.39, "Si": 0.0, "Hf": 0.61, "Y": 0.0, "Lu": 0.0}, "threshold_shift_V": -1.032, "largest_force_left_eV_per_angstrom": 0.062, "dopants": {"Lu": {"effective_coordination_number": 5.19, "oxygen_bond_angstrom": 2.202, "share_of_its_oxygens_on_Si": 0.4, "share_of_its_oxygens_on_Hf": 0.5}, "Y": {"effective_coordination_number": 5.06, "oxygen_bond_angstrom": 2.268, "share_of_its_oxygens_on_Si": 0.3, "share_of_its_oxygens_on_Hf": 0.63}}, "Si_O_Si_bridges": 44, "oxygens_on_one_Si": 8, "O_O_bonds": 0}, "structure_from_the_learned_potentials": {"cell_angstrom": [10.5, 10.5, 29.0], "elements": "O O Si O O O O Si O O O Si O O O Si O Si Si O O O O O O O Si O Si Si O O O Si O O Si O Si O Si O O O O Si O O Si O Si O O O O Si O O Si O O Si Si O O Si Si O Si Si O O O Hf O Hf O Hf Hf Hf Hf Hf O O O O O Hf O O O O O O O Hf O Hf O Hf O Hf O O Hf O Hf O Hf O O O Hf O O O O Hf O O O O O Hf O Hf Hf O O O Hf O Hf O O O O Hf O Hf O O O O Y O Y O O O Y Y Lu O Y Lu O O O Y O O O O", "tags": "01110110011110011111010011011001010100000110011000001100011110110000110111122212122222121112121122212221112212111122212212121121121111112222212111111111111111111111", "positions_angstrom": [[8.967, 6.445, 8.152], [5.832, 2.305, 10.6], [1.42, 3.612, 11.705], [5.048, 7.062, 9.465], [9.405, 0.626, 8.038], [8.874, 5.618, 12.773], [9.203, 4.767, 10.227], [9.169, 3.607, 6.283], [5.308, 5.463, 5.324], [0.342, 4.355, 20.221], [5.427, 8.023, 11.863], [5.954, 8.124, 10.342], [1.143, 7.765, 11.219], [7.286, 8.563, 7.916], [1.901, 3.538, 7.565], [9.582, 1.607, 11.968], [6.151, 9.762, 10.069], [2.072, 4.366, 8.927], [9.772, 10.467, 9.479], [2.957, 9.395, 9.726], [4.008, 9.13, 7.405], [0.808, 6.624, 13.883], [6.119, 5.39, 7.757], [0.86, 5.498, 8.825], [2.193, 9.792, 12.306], [4.721, 4.652, 12.2], [3.455, 10.267, 8.4], [6.939, 4.537, 11.472], [1.749, 9.284, 10.845], [6.698, 5.622, 6.205], [3.082, 10.198, 5.243], [0.736, 10.355, 10.154], [2.336, 0.606, 7.576], [5.178, 0.997, 13.304], [7.866, 4.524, 5.858], [0.618, 2.25, 12.082], [9.377, 0.523, 6.411], [7.292, 7.122, 5.849], [1.704, 3.716, 5.962], [3.676, 7.601, 5.109], [1.979, 0.696, 5.982], [9.642, 0.53, 13.14], [8.374, 8.011, 14.038], [3.804, 6.419, 7.289], [4.608, 0.813, 8.923], [3.489, 4.977, 13.196], [3.643, 4.785, 9.19], [8.884, 2.026, 5.959], [8.414, 7.812, 8.826], [9.402, 3.874, 7.868], [4.685, 5.792, 8.48], [0.396, 0.261, 5.834], [1.845, 3.356, 10.171], [2.939, 6.422, 12.552], [2.661, 4.949, 5.4], [9.754, 5.168, 8.773], [0.123, 4.007, 5.601], [2.517, 3.68, 12.896], [5.785, 3.448, 11.815], [0.818, 5.123, 11.707], [7.501, 7.515, 10.195], [7.172, 8.71, 6.282], [8.564, 4.503, 11.693], [4.752, 0.404, 11.83], [8.358, 9.813, 5.913], [4.127, 9.036, 5.788], [3.829, 6.07, 5.706], [2.122, 2.226, 5.406], [1.289, 6.561, 12.341], [5.391, 0.702, 10.35], [5.762, 9.239, 5.616], [9.514, 8.873, 9.268], [7.31, 9.961, 16.512], [7.396, 3.367, 18.236], [0.396, 9.747, 20.346], [3.87, 9.449, 22.356], [0.369, 5.568, 23.836], [2.118, 1.612, 23.459], [5.731, 5.926, 19.747], [7.366, 4.205, 22.366], [4.041, 3.2, 18.516], [2.119, 6.864, 23.464], [9.109, 5.615, 21.884], [7.371, 8.013, 23.891], [9.106, 0.364, 21.873], [0.368, 8.01, 23.887], [2.182, 9.56, 18.104], [0.368, 4.202, 22.361], [5.919, 2.119, 18.924], [5.154, 9.944, 18.025], [3.52, 5.234, 14.788], [5.621, 8.334, 22.075], [2.117, 9.169, 15.135], [2.117, 5.614, 21.881], [7.581, 7.079, 19.658], [0.707, 9.142, 16.747], [7.366, 2.76, 23.888], [7.368, 9.451, 22.356], [9.115, 3.088, 22.072], [9.208, 5.879, 19.767], [9.118, 8.334, 22.072], [0.367, 9.45, 22.357], [7.363, 0.318, 23.83], [0.692, 1.359, 18.847], [2.079, 5.658, 19.782], [2.958, 6.987, 17.091], [9.114, 1.614, 23.458], [5.617, 3.088, 22.075], [3.823, 8.306, 18.374], [5.62, 5.617, 21.882], [0.494, 4.626, 16.084], [8.788, 2.08, 18.859], [9.323, 0.289, 19.564], [8.967, 4.74, 18.128], [3.87, 0.315, 23.829], [2.12, 3.085, 22.069], [0.369, 2.758, 23.881], [7.448, 8.554, 17.912], [5.616, 0.365, 21.871], [3.869, 8.009, 23.886], [7.089, 2.616, 16.493], [2.119, 8.335, 22.072], [7.35, 10.02, 19.944], [5.62, 6.864, 23.469], [9.422, 9.381, 18.119], [1.721, 6.063, 15.741], [5.616, 1.611, 23.459], [10.356, 10.494, 15.604], [3.999, 4.469, 20.284], [0.36, 0.317, 23.829], [5.428, 0.417, 19.764], [5.644, 2.549, 13.157], [2.067, 0.281, 19.747], [5.618, 7.38, 18.1], [3.591, 1.619, 19.728], [6.395, 0.254, 14.05], [7.365, 5.568, 23.846], [9.117, 6.865, 23.468], [3.865, 2.757, 23.888], [3.868, 4.201, 22.363], [2.115, 0.362, 21.876], [2.276, 4.293, 18.292], [3.868, 5.567, 23.838], [3.741, 6.923, 19.814], [3.905, 8.722, 13.562], [3.847, 9.567, 20.225], [1.414, 0.396, 14.052], [5.585, 4.681, 18.097], [3.896, 0.622, 14.225], [3.966, 2.268, 16.851], [5.664, 6.106, 16.128], [6.874, 6.775, 13.065], [8.357, 9.981, 14.651], [0.195, 7.326, 16.304], [5.672, 1.019, 16.313], [9.081, 6.253, 15.114], [8.721, 2.951, 12.179], [9.039, 0.93, 10.573], [5.275, 7.561, 14.582], [0.235, 3.397, 18.067], [7.834, 7.108, 16.71], [0.473, 6.778, 19.396], [7.082, 5.444, 14.756], [7.287, 4.52, 20.214]]}, "structure_after_r2SCAN": {"cell_angstrom": [10.5, 10.5, 29.0], "elements": "O O Si O O O O Si O O O Si O O O Si O Si Si O O O O O O O Si O Si Si O O O Si O O Si O Si O Si O O O O Si O O Si O Si O O O O Si O O Si O O Si Si O O Si Si O Si Si O O O Hf O Hf O Hf Hf Hf Hf Hf O O O O O Hf O O O O O O O Hf O Hf O Hf O Hf O O Hf O Hf O Hf O O O Hf O O O O Hf O O O O O Hf O Hf Hf O O O Hf O Hf O O O O Hf O Hf O O O O Y O Y O O O Y Y Lu O Y Lu O O O Y O O O O", "tags": "01110110011110011111010011011001010100000110011000001100011110110000110111122212122222121112121122212221112212111122212212121121121111112222212111111111111111111111", "positions_angstrom": [[8.967, 6.445, 8.152], [6.016, 2.232, 10.54], [1.557, 3.495, 11.639], [5.06, 7.068, 9.441], [9.405, 0.626, 8.038], [9.055, 5.619, 12.711], [9.257, 4.732, 10.217], [9.169, 3.607, 6.283], [5.308, 5.463, 5.324], [0.511, 4.156, 19.952], [5.475, 8.019, 11.828], [5.973, 8.119, 10.311], [1.203, 7.672, 11.143], [7.286, 8.563, 7.916], [1.901, 3.538, 7.565], [9.752, 1.551, 11.948], [6.216, 9.743, 10.009], [2.071, 4.365, 8.92], [9.812, 10.453, 9.467], [2.99, 9.357, 9.695], [4.008, 9.13, 7.405], [1.006, 6.486, 13.795], [6.119, 5.39, 7.757], [0.86, 5.498, 8.825], [2.262, 9.682, 12.27], [4.842, 4.579, 11.986], [3.455, 10.267, 8.4], [7.107, 4.424, 11.521], [1.794, 9.207, 10.813], [6.698, 5.622, 6.205], [3.082, 10.198, 5.243], [0.773, 10.283, 10.136], [2.336, 0.606, 7.576], [5.286, 0.892, 13.198], [7.866, 4.524, 5.858], [0.812, 2.109, 12.025], [9.377, 0.523, 6.411], [7.292, 7.122, 5.849], [1.704, 3.716, 5.962], [3.676, 7.601, 5.109], [1.979, 0.696, 5.982], [9.818, 0.436, 13.073], [8.544, 7.927, 13.955], [3.804, 6.419, 7.289], [4.608, 0.813, 8.923], [3.646, 4.896, 13.02], [3.635, 4.796, 9.184], [8.884, 2.026, 5.959], [8.414, 7.812, 8.826], [9.402, 3.874, 7.868], [4.685, 5.792, 8.48], [0.396, 0.261, 5.834], [1.89, 3.261, 10.084], [3.063, 6.312, 12.364], [2.661, 4.949, 5.4], [9.754, 5.168, 8.773], [0.123, 4.007, 5.601], [2.696, 3.578, 12.775], [5.92, 3.362, 11.759], [0.926, 4.995, 11.641], [7.516, 7.488, 10.189], [7.172, 8.71, 6.282], [8.721, 4.446, 11.712], [4.765, 0.392, 11.731], [8.358, 9.813, 5.913], [4.127, 9.036, 5.788], [3.829, 6.07, 5.706], [2.122, 2.226, 5.406], [1.409, 6.449, 12.236], [5.464, 0.677, 10.292], [5.762, 9.239, 5.616], [9.514, 8.869, 9.256], [7.457, 9.83, 16.36], [7.567, 3.182, 17.966], [0.555, 9.569, 20.093], [4.034, 9.247, 22.096], [0.532, 5.366, 23.575], [2.281, 1.41, 23.199], [5.895, 5.728, 19.516], [7.529, 4.003, 22.106], [4.196, 3.023, 18.261], [2.282, 6.663, 23.204], [9.272, 5.413, 21.624], [7.534, 7.811, 23.63], [9.27, 0.162, 21.612], [0.532, 7.809, 23.626], [2.327, 9.339, 17.908], [0.531, 4.0, 22.101], [6.073, 1.898, 18.586], [5.288, 9.743, 17.792], [3.717, 5.154, 14.607], [5.784, 8.133, 21.815], [2.239, 9.009, 15.035], [2.28, 5.412, 21.62], [7.745, 6.873, 19.446], [0.823, 8.912, 16.619], [7.529, 2.558, 23.628], [7.531, 9.249, 22.096], [9.278, 2.887, 21.812], [9.37, 5.676, 19.51], [9.281, 8.133, 21.812], [0.53, 9.248, 22.097], [7.526, 0.116, 23.57], [0.839, 1.133, 18.558], [2.242, 5.478, 19.526], [3.104, 6.751, 16.962], [9.277, 1.412, 23.198], [5.78, 2.886, 21.814], [3.975, 8.11, 18.186], [5.783, 5.415, 21.622], [0.666, 4.334, 15.842], [8.94, 1.882, 18.604], [9.47, 0.094, 19.327], [9.14, 4.551, 17.855], [4.033, 0.113, 23.569], [2.283, 2.883, 21.809], [0.532, 2.556, 23.621], [7.563, 8.387, 17.724], [5.779, 0.163, 21.61], [4.032, 7.808, 23.626], [7.255, 2.478, 16.212], [2.282, 8.133, 21.812], [7.493, 9.821, 19.688], [5.783, 6.662, 23.208], [9.558, 9.144, 17.93], [1.872, 5.813, 15.622], [5.779, 1.409, 23.199], [10.494, 10.321, 15.519], [4.153, 4.264, 20.023], [0.523, 0.115, 23.568], [5.571, 0.237, 19.508], [5.662, 2.477, 13.094], [2.217, 0.1, 19.502], [5.764, 7.191, 17.919], [3.756, 1.432, 19.466], [6.578, 0.185, 13.839], [7.528, 5.366, 23.586], [9.28, 6.663, 23.208], [4.028, 2.555, 23.628], [4.032, 4.0, 22.102], [2.278, 0.16, 21.616], [2.436, 4.127, 18.017], [4.031, 5.365, 23.578], [3.904, 6.733, 19.629], [3.975, 8.607, 13.534], [4.002, 9.384, 19.98], [1.539, 0.295, 14.023], [5.746, 4.491, 17.854], [4.068, 0.438, 14.169], [4.073, 2.105, 16.594], [5.782, 5.938, 15.936], [7.016, 6.78, 12.957], [8.513, 9.895, 14.531], [0.366, 7.069, 16.196], [5.818, 0.878, 16.135], [9.218, 6.101, 14.979], [8.972, 2.928, 12.238], [9.12, 0.941, 10.559], [5.434, 7.506, 14.502], [0.395, 3.18, 17.824], [7.955, 6.926, 16.543], [0.629, 6.597, 19.184], [7.192, 5.333, 14.539], [7.45, 4.308, 19.952]]}, "run_times": ["melt and quench of 2 cells with the learned potential PET-MAD, 64 runs (164 atoms): 2,551 to 5,134 s each on 4 vCPUs (AMD EPYC, Intel Xeon).", "r²SCAN relaxation, 128 runs (164 atoms): 140 to 786 s each on 16 vCPUs (AMD EPYC, Intel Xeon).", "HSE06 single point, 4 runs (164 atoms): 558 to 772 s each on 16 vCPUs (AMD EPYC)."]}